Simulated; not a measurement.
{"formula": "Cu(HSeO3)2", "space_group": "P2_1/c", "property": "lattice thermal conductivity", "of": {"temperature_K": 600}, "method": {"name": "the phonons' Boltzmann equation with three-phonon, four-phonon and isotope scattering but none by spins, and wave-like tunnelling between branches, on forces from r²SCAN+rVV10", "program": "The DFT code, phono3py 4.13 and FourPhonon 1.3, with our own scripts for the force constants", "known_error": "In our tests near 300 K, some in PBEsol, crystals that were too anharmonic for this method or had imaginary modes came out at 0.3 to 4 times the measured value."}, "notes": ["The crystal is taken as perfectly ordered, and any mixing of its elements on one kind of site, as in a solid solution, would usually lower the conductivity, and greatly if their masses differ widely.", "The forces are those of the antiferromagnetic state that was calculated, at 0 K. Heat that the spins carry is left out, and so is their scattering of phonons. That scattering would lower the lattice's part, above all where the spins are disordered. In our test at 300 K, MnF₂, MnO and MnTe, and NiO and Fe₂O₃ with a U, came out at 0.7 to 1.4 times their measured conductivities, but Cr₂O₃ at 3.4 times.", "An element's sites are numbered in the order in which the structure lists them.", "Wavevectors q are in the reciprocal axes of the conventional cell.", "The remaining notes are on the crystal's structure and ground state.", "Without a U, the gap in r²SCAN+rVV10 of a compound with moments on an open d shell can be several times too narrow.", "r²SCAN+rVV10 can choose the wrong magnetic order, or give one to a crystal that really has none."], "caution": "Some of these results are doubtful; see the notes after them.", "structure": {"cell": {"a": 5.752, "b": 7.302, "c": 8.327, "beta": 130.18}, "sites": [["Cu", "2a", 0, 0, 0], ["H", "4e", 0.0739, 0.0981, 0.6669], ["Se", "4e", 0.3654, 0.6672, 0.2868], ["O", "4e", 0.0806, 0.737, 0.0354], ["O", "4e", 0.1702, 0.0188, 0.7943], ["O", "4e", 0.4186, 0.0508, 0.2487]], "relaxed_in": "r²SCAN+rVV10", "starting_structure": "a calculated one from the Materials Project"}, "values": {"conductivity_W_per_m_K": null}, "ground_state": {"method": "r²SCAN+rVV10", "program": "dft", "energy_above_hull_meV_per_atom": 0, "magnetic_order": "antiferromagnetic"}, "notes_on_the_results": {"notes": ["The conductivity isn't settled, since the calculation gives its phonons a mean width of 13.9% of their frequencies, which is too wide for the method, whose limit is 8%. That width may be the method's error, since the crystal has stiff bonds, with phonons up to 3094 cm⁻¹, and where such bonds swing, as in a molecular ion, this method can overstate four-phonon scattering. Without four-phonon scattering, whose calculated rates are unsure once they are so high, the mean width would be 4.3%. The fitted force constants give no imaginary phonon.", "The solution itself came to 1.52 W/(m K), as a mean over directions. That and the figures below may be far off, and count as no values. In our tests, crystals that were too anharmonic mostly came out at 0.4 to 0.9 times their measured conductivities, but CuI at 4 times. The force constants were fitted to the forces in 36 randomly displaced supercells, with Born charges found by perturbation theory with PBEsol+U, on the crystal as relaxed in that, with a U of 7 eV on Cu.", "By direction, the solution came to 1.19 W/(m K) along a, 1.79 along b and 1.05 along c, and its principal values are 0.96, 1.79 and 1.81. The lowest lies 19° from c.", "The heat capacity is 2.84 MJ/(m³ K). In displacements as large as classical thermal motion's, the cubic forces are 23% of the harmonic ones. The strongest bonds set that figure, which says little of a loosely held atom. Over all the modes, most of which carry little heat, the phonons' widths are on average 13.9% of their frequencies, and would be 4.3% without four-phonon scattering. Four-phonon collisions make 42% of the scattering of those that carry the heat.", "Half of the heat is carried by phonons below 47 cm⁻¹, and nine tenths below 256, in a spectrum that reaches 3094 and whose widest gap runs from 1250 to 2974. Half is carried by free paths of over 3.6 nm, in modes that hold 1.0% of the heat capacity. Half is carried by phonons that are faster than 2.0 km/s, and half by those that live longer than 1.8 ps. These medians follow whichever modes still carry the heat, so more scattering can raise them.", "By frequency, in steps of 50 cm⁻¹ from zero, the shares of the heat are 52, 23, 8, 4, 4, 2, 1, 1 and 2%, with 3% above 450. By branch, counted from the lowest at each wavevector, the first 6 carry 19, 22, 21, 6, 2 and 2%, and the other 60 together 28%.", "These are the 8 modes with the largest shares of the heat on this mesh of 315 wavevectors, each with its number of equivalent wavevectors, its frequency, speed and lifetime, and their joint share: branch 3 at q = (0, 1/7, 0), ×2, 31 cm⁻¹, 4.6 km/s, 7.5 ps, 3.6%; branch 3 at q = (1/9, 0, 0), ×2, 39 cm⁻¹, 4.4 km/s, 5.6 ps, 3.4%; branch 2 at q = (1/9, 0, −1/5), ×2, 18 cm⁻¹, 2.3 km/s, 17 ps, 2.6%; branch 1 at q = (0, 1/7, 0), ×2, 14 cm⁻¹, 2.2 km/s, 24 ps, 2.5%; branch 1 at q = (1/9, 1/7, 0), ×4, 20 cm⁻¹, 2.0 km/s, 12 ps, 2.5%; branch 2 at q = (1/9, 1/7, 0), ×4, 26 cm⁻¹, 2.5 km/s, 7.6 ps, 2.3%; branch 3 at q = (1/9, 1/7, −1/5), ×4, 40 cm⁻¹, 3.9 km/s, 3.1 ps, 2.3%; branch 2 at q = (1/9, 0, 0), ×2, 26 cm⁻¹, 3.0 km/s, 6.7 ps, 1.9%. The modes nearest Γ also stand for the longer waves that the mesh misses, so their shares, and those of the lowest frequencies, depend on the mesh. The four-phonon rates are sampled at random, so the lifetime and share of a mode that is scattered mostly that way can be far off.", "It would be 38% higher without four-phonon scattering, the same with one isotope of each element, and the same by relaxation times, which treat every collision as resisting the flow. Tunnelling between modes gives 58% of it, or 0.89 W/(m K), which is left out of the shares of the heat above. Our own correction for the longest sound waves, which phono3py's mesh samples poorly, gives 6% of the conductivity. In grains of 100 nm, whose walls scatter every phonon, it is 1.46 W/(m K), or 96% as much. That includes 0.89 W/(m K) of tunnelling, which was calculated again with the walls' scattering added to the modes' widths. Of the heat in those grains, tunnelling aside, half is carried below 52 cm⁻¹ and nine tenths below 272, and the lowest three branches carry 58%. With tunnelling, the conductivity within such a grain is 1.12 W/(m K) along a, 1.71 along b and 1.01 along c. Tunnelling isn't calculated again for the mean values without four-phonon scattering and with one isotope of each element, but is held at 0.89 W/(m K).", "By the fitted force constants, the lowest optical mode at Γ is 60 cm⁻¹, with 38% of its kinetic energy on Cu, 33% on Se and 29% on O (16% on O2); and the lowest mode of the waves that double the cell, at q = (0, 1/2, 1/2), is 40 cm⁻¹, with 46% of its kinetic energy on Se, 27% on Cu and 27% on O (12% on O2). Under 40 cm⁻¹ the fit can be off by tens of cm⁻¹, and can hide a weak instability. A mode can be low because its atoms are heavy, so these shares needn't show which atom is held most loosely.", "At 600 K its phonons are strongly damped. Heat then also shifts their frequencies, which is left out, and can change the value by a third or more. The widths and the four-phonon share may be too high, and the conductivity too low, since the crystal has stiff bonds, with phonons up to 3094 cm⁻¹, and where such bonds swing, as in a molecular ion, this method can overstate four-phonon scattering. Hydrogen's zero-point motion is large, and its effect on the force constants is left out. In our test, r²SCAN gave LiH 1.5 times its measured conductivity, and NaH 3 times a pressed pellet's.", "A separate calculation of its harmonic spectrum, by frozen waves, found no imaginary mode at its own wavevectors."]}, "run_times": {"this_property": ["Drawing of randomly displaced supercells: 4 s on 4 vCPUs (AMD EPYC).", "r²SCAN+rVV10 single point, 40 runs (spin-polarised): from 35 s (132 atoms, 4 k-points) to 2.8 min (220 atoms, 2×2×2 k-mesh) on 16 vCPUs, summing to 52 min.", "PBEsol+U single point, 2 runs (44 atoms, 16 k-points, spin-polarised): 32 to 37 s each on 4 vCPUs (AMD EPYC).", "PBEsol+U search for the lowest filling of the orbitals (44 atoms, 6 k-points, spin-polarised, light settings): 37 s on 4 vCPUs (AMD EPYC).", "PBEsol+U relaxation, 2 runs (44 atoms, spin-polarised): 35 s (16 k-points, 9 steps) and 37 s (80 k-points, 2 steps) on 16 vCPUs (AMD EPYC).", "PBEsol+U single point with band energies, 2 runs (44 atoms, 80 k-points, spin-polarised): 47 s (bands at 35 k-points) and 51 s (bands at 70 k-points) on 16 vCPUs (AMD EPYC).", "PBEsol+U DFPT permittivity and Born charges with their ground state (44 atoms, 36 k-points, further k-points of its own for the field's response, spin-polarised): 96 s on 16 vCPUs (AMD EPYC).", "phono3py and FourPhonon, phonon Boltzmann transport with three-phonon scattering and randomly sampled four-phonon processes, after a fit of force constants to given forces (22 atoms, 315 three-phonon q-points): 10 min on 16 vCPUs (Intel Xeon).", "Together these used 18 vCPU-hours."]}}